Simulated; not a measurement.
{"formula": "Rb2Sc2Bi2S", "space_group": "I4/mmm", "property": "relaxed structure and formation energy", "method": {"name": "r²SCAN+rVV10", "program": "dft"}, "notes": ["A learned potential took the relaxation's first steps, and DFT finished it. No distortion of lower symmetry was looked for, except any that an order of spins or orbitals brings, so the crystal may be unstable against one.", "The hull is built from a list of measured and predicted phases of these elements, in the same method. Most of those were relaxed by a learned potential and then loosely by DFT, which in a few left the potential's cell as it was.", "In our tests the cohesive energies of 22 transition metals missed by 0.4 eV per atom on average, and a compound carries its elements' errors in proportion.", "Without spin–orbit coupling, which lowers free atoms of Tl, Pb, Bi and Po, the cohesive energy is too high.", "The states at the Fermi level are averaged over about 0.1 eV.", "Our list of phases has no other structure of this formula, so none was compared."], "structure": {"cell": {"a": 4.96, "c": 18.55}, "sites": [["Rb", "4e", 0, 0, 0.1802], ["Sc", "4c", 0, 0.5, 0], ["Bi", "4e", 0, 0, 0.3935], ["S", "2a", 0, 0, 0]], "relaxed_in": "r²SCAN+rVV10", "before_relaxation": {"source": "a calculated one from the Alexandria database", "space_group": "I4/mmm", "cell": {"a": 4.999, "c": 18.989}, "sites": [["Rb", "4e", 0, 0, 0.1784], ["Sc", "4c", 0, 0.5, 0], ["Bi", "4e", 0, 0, 0.3948], ["S", "2a", 0, 0, 0]]}}, "values": {"formation_energy_eV_per_atom": -1.149, "energy_above_hull_meV_per_atom": 0, "cohesive_energy_eV_per_atom": 3.76, "band_gap_eV": 0.0, "states_at_fermi_level_per_eV_per_atom": 0.19, "unenhanced_sommerfeld_coefficient_mJ_per_K2_per_mol_of_atoms": 0.46, "density_g_per_cm3": 5.17, "volume_Å3_per_atom": 32.6, "magnetic_order": "none", "formation_energy_with_spin_orbit_eV_per_atom": -1.143, "band_gap_with_spin_orbit_eV": 0.0, "states_at_fermi_level_with_spin_orbit_per_eV_per_atom": 0.07, "dimensions_of_bonding": 3, "is_polar": false, "nearest_neighbours_Å": {"Sc–S": 2.48, "Sc–Bi": 3.17, "Rb–S": 3.34}, "neighbours": {"Rb": "1 S at 3.34 Å and 5 Bi (4 at 3.76 and 1 at 3.96 Å)", "Sc": "2 S at 2.48 Å (180° apart), 4 Bi at 3.17 Å and 4 Sc at 3.51 Å", "Bi": "4 Sc at 3.17 Å, 5 Rb (4 at 3.76 and 1 at 3.96 Å) and 1 Bi at 3.95 Å", "S": "4 Sc at 2.48 Å and 2 Rb at 3.34 Å [SSc₄Rb₂ octahedron]"}, "lowest_mixture_of_other_formulas": [{"formula": "Rb3ScBi2", "space_group": "Ibam", "share_of_atoms": 0.429, "formation_energy_eV_per_atom": -0.643, "structure_is_by_analogy": true}, {"formula": "RbScS2", "space_group": "R-3m", "share_of_atoms": 0.286, "formation_energy_eV_per_atom": -2.024}, {"formula": "ScBi", "space_group": "P6_3/mmc", "share_of_atoms": 0.286, "formation_energy_eV_per_atom": -0.864, "structure_is_from": "our own calculations"}], "energy_above_that_mixture_meV_per_atom": -49}, "notes_on_the_results": {"notes": ["The values with spin–orbit coupling rest on a further run, with no atom moved. All the others leave it out. The coupling's change in the states at the Fermi level is only rough, above all near a band's edge, since its tetrahedra aren't corrected for the bands' curvature. The states vary steeply with energy near the Fermi level, so their average can be far from the density at that level itself.", "The formation energy is relative to bcc Rb, hcp Sc (ferromagnetic in r²SCAN+rVV10, unlike the real metal; the moments lower that metal by about 40 meV per Sc atom), rhombohedral Bi and orthorhombic S₈.", "The relaxed crystal is itself among the listed phases, one built by analogy with a form of K₂Sc₂Bi₂S.", "No moments survive from a start with parallel spins.", "It has no gap, as the valence and conduction bands overlap, by at least 0.29 eV.", "With spin–orbit coupling it has no gap, as the valence and conduction bands overlap by at least 0.17 eV. Without it there is none, as they overlap by at least 0.29 eV. The two overlaps come from different k-points, so a change in them needn't all be the coupling's."], "on_the_method": {"known_error": "On compounds with a large volume per atom in our tests, it missed measured formation enthalpies by 0.06 eV per atom and volumes by 1.7% on average. Its competing phases and elements may have used any of our builds. Put on one zero, their energies agreed within 0.13 meV per atom in nine of ten, but about one magnetic run in fifty ended in another state."}}, "run_times": {"relaxation_and_ground_state": ["The learned potential PET-MAD, first guess at the structure, which DFT may not use (7 atoms): 10 s on 4 vCPUs (AMD EPYC).", "r²SCAN+rVV10 single point, 4 runs (7 atoms): from 12 s (147 k-points, light settings) to 22 s (392 k-points) on 4 vCPUs (Intel Xeon), summing to 72 s.", "r²SCAN+rVV10 relaxation (7 atoms, 243 k-points, 5 steps): 6 s on 16 vCPUs (AMD EPYC).", "r²SCAN+rVV10 single point with band energies, 2 runs (7 atoms, 243 k-points): 7 s (bands at 315 k-points) and 8 s (bands at 127 k-points) on 16 vCPUs (AMD EPYC).", "r²SCAN+rVV10 single point with band energies (7 atoms, 243 k-points, bands at 26 k-points): 19 s on 4 vCPUs (Intel Xeon).", "r²SCAN+rVV10 single point with density of states (7 atoms, 72 k-points, 576-point k-mesh for the density of states): 21 s on 4 vCPUs (Intel Xeon).", "r²SCAN+rVV10+SOC single point with density of states (7 atoms, 72 k-points, 576-point k-mesh for the density of states): 9 s on 16 vCPUs (AMD EPYC).", "r²SCAN+rVV10+SOC single point with band energies (7 atoms, 72 k-points, bands at 10 k-points): 6 s on 16 vCPUs (Intel Xeon).", "Together these used 18 vCPU-minutes."]}}